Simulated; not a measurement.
{"formula": "Ce(HCO2)3", "space_group": "R3m", "property": "lattice thermal conductivity", "of": {"temperature_K": 300}, "method": {"name": "the phonons' Boltzmann equation with three-phonon, four-phonon and isotope scattering but none by spins, and wave-like tunnelling between branches, on forces from r²SCAN+U", "program": "The DFT code, phono3py 4.13 and FourPhonon 1.3, with our own scripts for the force constants", "known_error": "In our tests near 300 K, some in PBEsol, crystals that were too anharmonic for this method or had imaginary modes came out at 0.3 to 4 times the measured value."}, "notes": ["An element's sites are numbered in the order in which the structure lists them.", "Wavevectors q are in the reciprocal axes of the conventional cell. After ≡ comes the shortest equivalent one.", "The remaining notes are on the crystal's structure and ground state.", "In our tests on UO₂, CeO₂ and CeF₃, the gap in r²SCAN+U was about 1 to 3 eV too narrow (against the measured gaps in Chen and Kaltsoyannis, J. Phys. Chem. C 126, 11426, 2022; Lukens et al., Chemical Science, 2023; and Itoh et al., Journal of Luminescence, 2009).", "r²SCAN+U can choose the wrong magnetic order, or give one to a crystal that really has none."], "caution": "Some of these results are doubtful; see the notes after them.", "structure": {"cell": {"a": 10.676, "c": 4.128}, "sites": [["Ce", "3a", 0, 0, 0], ["H", "9b", 0.1617, 0.8383, 0.461], ["C", "9b", 0.1804, 0.8196, 0.2085], ["O", "9b", 0.1345, 0.8655, 0.9859], ["O", "9b", 0.2482, 0.7518, 0.1637]], "relaxed_in": "r²SCAN+U (U = 1 eV on Ce)", "starting_structure": "a measured one from the Crystallography Open Database"}, "values": {"conductivity_W_per_m_K": null}, "ground_state": {"method": "r²SCAN+U", "program": "dft", "energy_above_hull_meV_per_atom": 121, "magnetic_order": "ferromagnetic", "kind_of_order_is_decided_in_this_method": false}, "notes_on_the_results": {"notes": ["The conductivity isn't settled, since the calculation gives its phonons a mean width of 54.7% of their frequencies, counting none as over 100%, which is too wide for the method, whose limit is 8%. That width may be the method's error, since the crystal has stiff bonds, with phonons up to 3027 cm⁻¹, and where such bonds swing, as in a molecular ion, this method can overstate four-phonon scattering. Without four-phonon scattering, whose calculated rates are unsure once they are so high, the mean width would be 2.1%. The fitted force constants give no imaginary phonon.", "The solution itself came to 1.42 W/(m K), as a mean over directions. That and the figures below may be far off, and count as no values. In our tests, crystals that were too anharmonic mostly came out at 0.4 to 0.9 times their measured conductivities, but CuI at 4 times. The force constants were fitted to the forces in 106 randomly displaced supercells, with Born charges found by perturbation theory with PBEsol+U, on the crystal as relaxed in that, with a U of 4 eV on Ce.", "By direction, the solution came to 1.06 W/(m K) in the plane of a and b, and 2.13 along c.", "The forces are those of the ferromagnetic state that was calculated, at 0 K. Its spins or orbitals then have less symmetry than the crystal, so the fit averages the force constants over their domains, and misses the harmonic forces by 0.3%. Heat that the spins carry is left out, and so is their scattering of phonons. That scattering would lower the lattice's part, above all where the spins are disordered. In our test at 300 K, MnF₂, MnO and MnTe, and NiO and Fe₂O₃ with a U, came out at 0.7 to 1.4 times their measured conductivities, but Cr₂O₃ at 3.4 times.", "The heat capacity is 2.17 MJ/(m³ K). In displacements as large as classical thermal motion's, the cubic forces are 14% of the harmonic ones. The strongest bonds set that figure, which says little of a loosely held atom. Over all the modes, most of which carry little heat, the phonons' widths are on average 54.7% of their frequencies, and would be 2.1% without four-phonon scattering. Four-phonon collisions make 58% of the scattering of those that carry the heat.", "Half of the heat is carried by phonons below 45 cm⁻¹, and nine tenths below 96, in a spectrum that reaches 3027 and whose widest gap runs from 1688 to 3025. Half is carried by free paths of over 12 nm, in modes that hold 0.34% of the heat capacity. Half is carried by phonons that are faster than 3.0 km/s, and half by those that live longer than 3.5 ps. These medians follow whichever modes still carry the heat, so more scattering can raise them. Those figures are of the mean over directions. In the worst one, half of the heat is carried by modes that hold 0.18% of the heat capacity, and the carriers' velocities have a median component that way of 2.3 km/s, and their lifetimes a median of 3.5 ps. In the best, those are 0.27%, 2.5 km/s and 3.4 ps.", "By frequency, 27% of the heat is carried below 40 cm⁻¹, and from there, in steps of 20 cm⁻¹, the shares are 45, 13, 6, 3 and 2%, with 4% above 140. By branch, counted from the lowest at each wavevector, the first 6 carry 25, 34, 32, 4, 0 and 0%, and the other 33 together 4%.", "These are the 8 modes with the largest shares of the heat on this mesh of 825 wavevectors, each with its number of equivalent wavevectors, its frequency, speed and lifetime, and their joint share: branch 3 at q = (1/5, 0, 0), ×6, 42 cm⁻¹, 5.5 km/s, 4.6 ps, 8.4%; branch 2 at q = (1/5, 0, 0), ×6, 21 cm⁻¹, 3.0 km/s, 14 ps, 7.4%; branch 3 at q = (0, 0, 1/11), ×2, 43 cm⁻¹, 5.7 km/s, 8.3 ps, 6.2%; branch 3 at q = (0, 1/5, 1/11), ×6, 59 cm⁻¹, 5.2 km/s, 3.5 ps, 5.3%; branch 1 at q = (1/5, 0, 0), ×6, 20 cm⁻¹, 2.9 km/s, 8.9 ps, 4.7%; branch 3 at q = (1/5, 0, 1/11), ×6, 56 cm⁻¹, 4.9 km/s, 3.5 ps, 4.6%; branch 2 at q = (1/5, 0, 1/11), ×6, 33 cm⁻¹, 3.2 km/s, 5.0 ps, 2.8%; branch 2 at q = (1/5, 1/5, 1/11), ×12, 46 cm⁻¹, 3.1 km/s, 3.2 ps, 2.7%. The modes nearest Γ also stand for the longer waves that the mesh misses, so their shares, and those of the lowest frequencies, depend on the mesh. The four-phonon rates are sampled at random, so the lifetime and share of a mode that is scattered mostly that way can be far off.", "It would be 117% higher without four-phonon scattering, the same with one isotope of each element, and the same by relaxation times. The rise without four-phonon scattering is more than those collisions' share suggests, partly since it rests on modes with little other scattering, which are sampled coarsely. Tunnelling between modes gives 55% of it, or 0.78 W/(m K), which is left out of the shares of the heat above. Our own correction for the longest sound waves, which phono3py's mesh samples poorly, gives 9% of the conductivity. In grains of 100 nm, whose walls scatter every phonon, it is 1.32 W/(m K), or 93% as much. That includes 0.78 W/(m K) of tunnelling, which was calculated again with the walls' scattering added to the modes' widths. Of the heat in those grains, tunnelling aside, half is carried below 49 cm⁻¹ and nine tenths below 102, and the lowest three branches carry 90%. With tunnelling, the conductivity within such a grain is 0.97 W/(m K) along a, 0.97 along b and 2.01 along c. Tunnelling isn't calculated again for the mean values without four-phonon scattering and with one isotope of each element, but is held at 0.78 W/(m K).", "By the fitted force constants, the lowest optical mode at Γ is 120 cm⁻¹, moving the atoms mostly perpendicular to c, with 60% of its kinetic energy on O (56% on O1), 22% on C and 15% on Ce; and the lowest mode of the waves that double the cell, at q = (0, 1/2, 1) ≡ (1/2, 1/2, 0), is 60 cm⁻¹, with 70% of its kinetic energy on Ce and 24% on O (13% on O2 and 10% on O1). A mode can be low because its atoms are heavy, so these shares needn't show which atom is held most loosely.", "At 300 K its phonons are strongly damped. Heat then also shifts their frequencies, which is left out, and can change the value by a third or more. The widths and the four-phonon share may be too high, and the conductivity too low, since the crystal has stiff bonds, with phonons up to 3027 cm⁻¹, and where such bonds swing, as in a molecular ion, this method can overstate four-phonon scattering. Hydrogen's zero-point motion is large, and its effect on the force constants is left out. In our test, r²SCAN gave LiH 1.5 times its measured conductivity, and NaH 3 times a pressed pellet's.", "A separate calculation of its harmonic spectrum, by frozen waves, found no imaginary mode at its own wavevectors.", "The remaining notes are on the crystal's structure and ground state.", "The magnetic order is undecided, since the lowest states are too close to rank with confidence.", "The gap depends on the order: in r²SCAN+U and on the same k-points, another state, with opposed spins and no net moment, has a gap that is 0.07 eV wider."]}, "run_times": {"this_property": ["Drawing of randomly displaced supercells: 1 s on 4 vCPUs (Intel Xeon).", "r²SCAN+U single point, 112 runs (spin-polarised): from 33 s (39 atoms, 12 k-points) to 9.6 min (65 atoms, 12 k-points) on 16 vCPUs, summing to 5.9 h.", "r²SCAN+U single point, with its SCF unconverged (65 atoms, 2×2×2 k-mesh, spin-polarised): 2.2 min on 16 vCPUs (AMD EPYC).", "PBEsol+U single point, 4 runs (13 atoms, spin-polarised): from 5 s (54 k-points, light settings) to 42 s (112 k-points) on 4 vCPUs, summing to 64 s.", "PBEsol+U single point (13 atoms, 112 k-points, spin-polarised): 32 s on 16 vCPUs (Intel Xeon).", "PBEsol+U search for the lowest filling of the orbitals, 2 runs (13 atoms, 20 k-points, spin-polarised, light settings): 4 to 32 s each on 4 vCPUs (AMD EPYC).", "PBEsol+U relaxation, 2 runs (13 atoms, spin-polarised): 27 s (320 k-points, 2 steps) and 70 s (112 k-points, 14 steps) on 16 vCPUs.", "PBEsol+U single point with band energies (13 atoms, 320 k-points, bands at 80 k-points, spin-polarised): 23 s on 16 vCPUs (Intel Xeon).", "PBEsol+U single point with band energies (13 atoms, 320 k-points, bands at 10 k-points, spin-polarised): 25 s on 4 vCPUs (AMD EPYC).", "PBEsol+U DFPT permittivity and Born charges with their ground state (13 atoms, 112 k-points, spin-polarised): 1.9 min on 16 vCPUs (Intel Xeon).", "phono3py and FourPhonon, phonon Boltzmann transport with three-phonon scattering and randomly sampled four-phonon processes, after a fit of force constants to given forces (13 atoms, 825 three-phonon q-points): 4.0 min on 16 vCPUs (AMD EPYC).", "Together these used 98 vCPU-hours."]}}